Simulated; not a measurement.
{"formula": "Ba2SrCr2O8", "space_group": "P1", "property": "refractive index and optical absorption", "method": {"name": "r²SCAN+U by independent particles, moved to HSE06's gap, without excitons, local fields, phonons or spin–orbit coupling", "program": "dft", "known_error": "We have no test on magnets, and in our tests on 54 other crystals with direct gaps over 1.2 eV, it missed the refractive index measured below the gap by 3% on average."}, "notes": ["HSE06 can hold up moments and open a false gap in a compound that is really a metal, as many with one d electron or a mixed valence are.", "The onsets share the error of HSE06's gap. In our tests on 44 magnetic insulators of 3d metals, HSE06 missed the measured gap, mostly an edge of absorption, by 0.7 eV on average, and was usually too wide.", "Coordinates of k are in the reciprocal axes of the conventional cell.", "The remaining notes are on the crystal's structure and ground state.", "r²SCAN+U can choose the wrong magnetic order, or give one to a crystal that really has none.", "With a U, an order of the d orbitals can distort a crystal far more than it really does."], "caution": "Some of these results are doubtful; see the notes after them.", "structure": {"cell": {"a": 5.683, "b": 5.692, "c": 7.711, "alpha": 68.42, "beta": 68.71, "gamma": 60.28}, "sites": [["Ba", "1a", 0, 0, 0], ["Ba", "1a", 0.2246, 0.197, 0.3861], ["Sr", "1a", 0.409, 0.4112, 0.7709], ["Cr", "1a", 0.6116, 0.6117, 0.164], ["Cr", "1a", 0.7955, 0.7971, 0.6108], ["O", "1a", 0.4494, 0.9774, 0.6959], ["O", "1a", 0.4743, 0.4846, 0.0744], ["O", "1a", 0.4918, 0.9637, 0.076], ["O", "1a", 0.5023, 0.5382, 0.4042], ["O", "1a", 0.8427, 0.8922, 0.3717], ["O", "1a", 0.8859, 0.4478, 0.6887], ["O", "1a", 0.9622, 0.4737, 0.0801], ["O", "1a", 0.9832, 0.8762, 0.6916]], "relaxed_in": "r²SCAN+U (U = 1 eV on Cr)", "starting_structure": "a calculated one, made by putting other elements into a structure from the Materials Project or the Crystallography Open Database and relaxing it with the learned potential PET-OMat"}, "values": {"refractive_index_at_long_wavelengths": 2.01, "electronic_permittivity": 4.06, "refractive_index_at_589_nm": 2.18, "refractive_index_at_589_nm_by_polarisation": {"at 17° from b": 2.1, "at 14° from a": 2.19, "nearly perpendicular to the ab plane": 2.25}, "birefringence_at_long_wavelengths": 0.068, "birefringence_at_589_nm": 0.152, "abbe_number": null, "onset_of_direct_absorption_at_1_per_μm_eV": 2.35, "onset_above_band_gap_eV": 0.04, "onset_of_direct_absorption_at_10_per_μm_eV": 2.46, "direct_absorption_at_589_nm_per_μm": 0, "efficiency_of_an_ideal_solar_cell_0.5_μm_thick_by_direct_absorption_percent": 9.5}, "ground_state": {"method": "r²SCAN+U", "program": "dft", "energy_above_hull_meV_per_atom": 7, "magnetic_order": "ferromagnetic"}, "notes_on_the_results": {"notes": ["Every transition is moved up by 1.77 eV, which makes the least direct gap 2.35 eV, as in HSE06. The band gap in HSE06 is 2.32 eV, and without phonons nothing is absorbed between the two.", "The transition across r²SCAN+U's least direct gap, at a point near k = (0.37, 0.45, −0.18), is weak: its Kane energy 2|p|²/m is 0.01 eV, as a mean over polarisations. No transition at that point up to 3.0 eV higher has a mean Kane energy of 1 eV.", "The polarisations' onsets lie close together: their spread, from where one reaches 1 per μm to where all do, is 0.01 eV.", "Up to 9 eV, the mean ε₂, smoothed, has 5 peaks, of which the lowest in energy and the most prominent are 2.8 at 2.6 eV, 1.9 at 5.1 eV, 2.1 at 6.1 eV and 5.0 at 7.4 eV.", "The mean index rises by 0.3474 from 656 to 486 nm, for an Abbe number of 3.4, which doesn't count, since the crystal absorbs at or near those wavelengths.", "Sunlight (AM1.5G) offers 8.7 mA/cm² above the band gap of 2.32 eV, of which a film 500 nm thick on a mirror, with no reflection at its front, absorbs 5.2. With only the radiative loss of a perfect absorber with that gap, a film's efficiency would be 9.5%. That is as uncertain as the absorption near the edge.", "The shift exceeds the gap that it corrects, so the strength of the absorption near the edge is uncertain. Where that absorption is strong, the index is uncertain too, even at long wavelengths. In a magnet one shift for all transitions is crude, and those within an ion's own shell, which colour many such crystals, are missing.", "The remaining notes are on the crystal's structure and ground state.", "The crystal's relaxation began in space group R3m with 13 atoms in the primitive cell, and didn't keep that symmetry.", "In our tests on oxides of tetravalent or pentavalent Cr, so narrow a gap in r²SCAN with a U was typically a quarter of HSE06's. So it may be several times too narrow, though the only one that we could set against measurement was too wide."]}, "run_times": {"this_property": ["HSE06 single point with band energies (13 atoms, 48 k-points, bands at 8 k-points, spin-polarised): 84 s on 16 vCPUs (AMD EPYC).", "r²SCAN+U single point with independent-particle optics, 2 runs (13 atoms, 256 k-points, spin-polarised): 1.9 min (1 k-point for the optics, 43 empty bands) and 28 min (67 empty bands) on 16 vCPUs (AMD EPYC).", "Together these used 8.4 vCPU-hours."]}}